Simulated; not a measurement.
{"formula": "Tl4ThTe4", "space_group": "C2/m", "property": "band gap", "method": {"name": "HSE06, without phonons or spin–orbit coupling, but for the values that name the coupling", "program": "dft", "known_error": "In our tests on 56 compounds of Tl, Pb or Bi, HSE06 without spin–orbit coupling missed the measured gap by 0.5 eV on average, and was usually too wide."}, "notes": ["HSE06's band edges were sought on its k-mesh, at points where the ground state's bands lie at or near their edges, and where its own levels pointed to a narrower gap. So a place that symmetry doesn't fix is usually taken from those bands, and is only rough.", "The change that spin–orbit coupling makes to the gap is from HSE06 made self-consistent with it.", "In our tests on 16 gaps under 4 eV, HSE06 with the coupling was 0.2 eV narrower than measured on average, and it can be 1 eV narrower in an ionic crystal.", "Coordinates of k are in the reciprocal axes of the conventional cell."], "values": {"band_gap_eV": 1.58, "gap_type": "indirect", "valence_top_at": "Γ", "conduction_bottom_at": "near k = (0.58, 0.42, 0.28)", "least_direct_gap_eV": 1.63, "least_direct_gap_at": "near k = (0.12, 0, −0.12)", "band_gap_with_spin_orbit_eV": 1.25, "gap_type_with_spin_orbit": "indirect, but nearly direct", "least_direct_gap_with_spin_orbit_eV": 1.27}, "structure": {"cell": {"a": 14.793, "b": 4.615, "c": 10.99, "beta": 119.44}, "sites": [["Tl", "4i", 0.1892, 0, 0.7507], ["Tl", "4i", 0.4244, 0, 0.5953], ["Th", "2a", 0, 0, 0], ["Te", "4i", 0.1755, 0, 0.3093], ["Te", "4i", 0.3852, 0, 0.0658]], "relaxed_in": "r²SCAN+rVV10", "starting_structure": "a calculated one from the Alexandria database"}, "ground_state": {"method": "r²SCAN+rVV10", "program": "dft", "energy_above_hull_meV_per_atom": 11, "band_gap_eV": 1.39, "band_gap_with_spin_orbit_eV": 1.07, "magnetic_order": "none"}, "run_times": {"this_property": ["HSE06 single point with band energies, 2 runs (9 atoms): 16 s (16 k-points, bands at 3 k-points) and 53 s (54 k-points, bands at 6 k-points) on 16 vCPUs.", "HSE06+SOC single point with band energies (9 atoms, 16 k-points, bands at 3 k-points): 99 s on 16 vCPUs (AMD EPYC).", "Together these used 45 vCPU-minutes."]}}